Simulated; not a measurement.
{"formula": "YZnIn", "space_group": "Imm2", "property": "Bader charges", "method": {"name": "r²SCAN, with Bader's analysis of the density", "program": "our DFT code", "known_error": "In our tests on over 100 crystals, our DFT code's and VASP's mean charges of an element differed by 0.01 e in the median, and by about 0.3 e at most, in perchlorates, where our DFT code's match a calculation with all the electrons."}, "notes": ["A Bader charge is not an oxidation state: in a salt it's usually smaller, and in an alloy it also counts how the atoms share the space.", "Our own script averages the atoms' charges, and gives any maximum of the density on a bond between two like atoms of a non-metal or metalloid to those atoms.", "Electrons between the atoms, as in an electride, count as an atom's unless the density has a maximum there."], "caution": "The crystal's structure or ground state is in some doubt; see the notes after the results.", "values": {"mean_charges_e": {"Y": 1.55, "Zn": -0.64, "In": -0.91}, "mean_basin_volumes_Å3": {"Y": 17.5, "Zn": 21.5, "In": 29.1}}, "structure": {"cell": {"a": 4.62, "b": 7.274, "c": 8.103}, "sites": [["Y", "2a", 0, 0, 0], ["Y", "2b", 0, 0.5, 0.0152], ["Zn", "4d", 0, 0.2018, 0.6761], ["In", "4d", 0, 0.2249, 0.338]], "relaxed_in": "r²SCAN", "starting_structure": "a calculated one from the Open Quantum Materials Database"}, "ground_state": {"method": "r²SCAN", "program": "our DFT code", "energy_above_hull_meV_per_atom": 44, "magnetic_order": "none"}, "notes_on_the_results": {"notes": ["The remaining notes are on the crystal's structure and ground state.", "The crystal lies 44 meV per atom above another structure of this formula, one built by analogy with a form of ErZnGa, in space group P6_3mc."]}, "run_times": {"this_property": ["Our DFT code, r²SCAN single point with Bader charges (6 atoms, 648 k-points): 45 s on 4 vCPUs (Intel Xeon)."]}}